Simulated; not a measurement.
{"material": "amorphous Al₄₆B₃₀Si₂₄ oxynitride with 36% N", "family": "silicate glasses and oxynitrides", "design": {"base": "Al", "second": "Si", "second_percent": 24, "third": "B", "third_percent": 30, "fourth": null, "fourth_percent": 0, "nitrogen": 36}, "nominal_atomic_percent": {"Al": 19.39, "B": 12.64, "N": 20.83, "O": 37.03, "Si": 10.11}, "method": "One cell of this glass, which learned potentials quenched from the melt and DFT then relaxed. One cell's values scatter about the glass's. Springs kept the hot anions from pairing. So fast a quench leaves more disorder than a real glass has, and the composition may really crystallise or unmix. VASP then calculated the cells in r²SCAN+rVV10 at one k-point, without spin. A cell counts as relaxed if no force is over 0.15 eV/Å. A learned potential proposes how the ions follow a strain or a field, and directions in which it slides are pinned. That can leave one cell's modulus a fifth too high. The moduli are Voigt's averages, an upper bound. Neighbours are counted within 1.32 times the cation's usual distance to its three nearest anions, and their means are over the cations. The mean bond length averages each kind of bond's median. The formation energy is from the elements' crystals and molecules, whose runs had their own cutoff and k-meshes, with no correction. The electrons' responses are plain r²SCAN's. The spectrum is of independent electrons on a finer mesh, with the empty bands raised by HSE06's shift. Tauc's line is fitted where α is 30,000 to 200,000 per cm, and no gap is given where it ends well below the cells' lowest transitions. The index is at 633 nm, from ε∞ in a finite field, with that spectrum's dispersion.", "check_against_measurements": {"summary": "Against measurements on dense films and bulk glasses of oxides and oxynitrides, this method's mean error, and its root-mean-square error in a change, were: density 1% low and 5% (45 cases); Young's modulus 18% low and 21% (29 cases); index 1% high and 3% (34 cases); dielectric constant κ 3% low and 37% (76 cases); Tauc gap 13% low and 23% (31 cases, and 1 with no value). Over amorphous materials of all sorts, they were 1% high and 2% for 50 bond lengths, and 1% high and 13% for 53 coordination numbers. No formation energy or thermal conductivity was compared.", "properties": {"density": {"bar": "met", "least_change_taken_as_resolved": "12%"}, "Young's modulus": {"bar": "missed, with an error in a change of 21% (23% among films), against a bar of 11% and 64% for predicting no change", "least_change_taken_as_resolved": "26%"}, "refractive index": {"bar": "missed, with an error in a change of 4.1% among films, against a bar of 3.5% and 19% for predicting no change", "least_change_taken_as_resolved": "7%"}, "dielectric constant κ": {"bar": "missed, with an error in a change of 37% (45% among films), against a bar of 15% and 90% for predicting no change", "least_change_taken_as_resolved": "57%"}, "Tauc gap": {"bar": "missed, with an error in a change of 23%, against a bar of 9% and 39% for predicting no change", "least_change_taken_as_resolved": "26%"}, "mean bond length": {"bar": "missed, with an error in a change of 2.7% among films, against a bar of 2% and 22% for predicting no change", "least_change_taken_as_resolved": "4%"}, "mean coordination number": {"bar": "missed, with an error in a change of 13% (15% among films), against a bar of 10% and 69% for predicting no change", "least_change_taken_as_resolved": "17%"}}}, "caution": "Some of these results are doubtful; see the notes after them.", "atoms_in_the_cell": {"Al": 20, "B": 13, "N": 21, "O": 38, "Si": 10}, "density_g_per_cm3": 2.883, "youngs_modulus_gpa": 161.161, "mean_coordination": 4.0, "mean_bond_length_angstrom": 1.71, "formation_energy_ev_per_atom": -2.266, "bulk_modulus_gpa": 123.627, "shear_modulus_gpa": 62.82, "failures": [], "structure_from_the_learned_potential": {"cubic_cell_side_angstrom": 10.259, "positions_angstrom": {"Al": [[6.425, 7.714, 4.364], [0.589, 2.114, 7.941], [5.747, 1.536, 9.863], [9.514, 6.167, 1.807], [7.767, 0.797, 1.324], [3.043, 5.182, 8.207], [4.68, 0.193, 2.35], [6.712, 8.664, 9.797], [3.426, 6.488, 4.301], [2.153, 0.076, 9.269], [3.872, 3.11, 3.625], [0.806, 6.522, 6.715], [1.22, 7.166, 9.67], [1.885, 1.677, 2.483], [6.714, 3.849, 1.51], [8.985, 4.704, 7.103], [6.069, 4.293, 8.467], [5.745, 2.162, 6.497], [4.19, 4.682, 0.799], [0.885, 3.216, 5.314]], "B": [[8.841, 7.084, 8.563], [2.65, 9.359, 0.995], [2.13, 6.044, 1.901], [6.092, 9.422, 6.519], [6.733, 5.153, 5.868], [4.846, 9.739, 8.115], [8.504, 9.614, 6.174], [3.029, 2.686, 9.644], [9.178, 8.497, 0.384], [3.839, 3.866, 5.771], [8.55, 5.782, 4.222], [1.991, 8.511, 5.051], [0.808, 5.537, 4.018]], "N": [[2.785, 4.132, 9.808], [9.776, 8.05, 9.351], [5.455, 8.486, 7.388], [7.505, 7.042, 9.152], [8.012, 4.764, 5.28], [9.596, 2.539, 4.467], [1.978, 5.829, 3.27], [7.011, 1.877, 5.155], [7.187, 9.278, 5.481], [5.986, 7.573, 0.868], [9.745, 5.577, 3.5], [3.8, 9.029, 1.701], [9.632, 10.165, 5.501], [7.531, 2.433, 0.398], [8.447, 9.753, 0.08], [3.453, 6.286, 1.31], [5.88, 4.786, 0.011], [1.831, 6.429, 8.187], [9.328, 6.414, 7.426], [0.952, 5.838, 0.908], [0.686, 10.21, 8.083]], "O": [[0.625, 0.58, 3.061], [3.995, 4.695, 4.672], [5.519, 0.37, 6.806], [3.667, 1.5, 2.819], [3.563, 9.977, 8.351], [4.119, 2.13, 10.178], [3.182, 4.015, 6.92], [8.368, 9.544, 7.54], [6.108, 4.211, 6.604], [9.267, 1.631, 8.748], [7.94, 4.019, 8.43], [6.012, 0.691, 1.289], [3.698, 6.828, 6.041], [2.798, 8.146, 4.079], [1.258, 1.695, 6.325], [2.046, 1.95, 9.002], [9.259, 7.885, 1.546], [10.059, 3.782, 9.844], [2.14, 0.395, 0.875], [7.782, 6.824, 3.862], [5.028, 7.12, 3.408], [4.88, 3.79, 2.196], [5.767, 2.511, 8.283], [2.058, 8.618, 10.223], [1.4, 3.025, 1.457], [4.369, 2.609, 5.432], [7.962, 5.439, 1.197], [2.077, 2.917, 3.978], [6.242, 6.47, 5.893], [0.943, 5.123, 5.382], [5.719, 9.871, 3.663], [0.936, 7.804, 5.58], [0.039, 3.576, 7.086], [4.816, 5.781, 8.143], [8.202, 0.488, 3.175], [2.19, 9.762, 5.619], [5.801, 10.08, 9.185], [7.435, 3.443, 3.015]], "Si": [[4.543, 7.507, 1.783], [9.693, 0.911, 4.04], [6.837, 6.227, 0.23], [6.938, 0.397, 4.36], [0.918, 0.089, 6.367], [8.667, 2.966, 9.508], [1.183, 4.177, 0.39], [9.422, 9.813, 8.776], [4.955, 6.926, 6.973], [8.026, 3.118, 4.45]]}}, "structure_relaxed_by_dft": {"cubic_cell_side_angstrom": 10.238, "positions_angstrom": {"Al": [[6.413, 7.708, 4.337], [0.587, 2.108, 7.92], [5.727, 1.518, 9.842], [9.488, 6.173, 1.811], [7.76, 0.812, 1.332], [3.031, 5.174, 8.19], [4.676, 0.188, 2.354], [6.713, 8.667, 9.822], [3.425, 6.459, 4.294], [2.153, 0.081, 9.253], [3.868, 3.106, 3.621], [0.8, 6.511, 6.698], [1.212, 7.156, 9.658], [1.89, 1.685, 2.485], [6.699, 3.843, 1.5], [8.958, 4.7, 7.076], [6.05, 4.275, 8.448], [5.735, 2.151, 6.487], [4.176, 4.678, 0.802], [0.883, 3.212, 5.304]], "B": [[8.819, 7.087, 8.532], [2.637, 9.35, 1.005], [2.122, 6.04, 1.898], [6.088, 9.393, 6.495], [6.702, 5.132, 5.84], [4.838, 9.716, 8.079], [8.5, 9.574, 6.158], [3.021, 2.683, 9.63], [9.174, 8.486, 0.398], [3.826, 3.848, 5.768], [8.531, 5.762, 4.207], [2.008, 8.497, 5.032], [0.804, 5.518, 4.006]], "N": [[2.775, 4.128, 9.798], [9.762, 8.041, 9.336], [5.424, 8.461, 7.339], [7.49, 7.064, 9.14], [7.989, 4.75, 5.265], [9.582, 2.533, 4.442], [1.977, 5.818, 3.265], [7.001, 1.865, 5.145], [7.189, 9.242, 5.466], [5.979, 7.559, 0.887], [9.726, 5.551, 3.487], [3.79, 9.015, 1.701], [9.624, 10.137, 5.487], [7.518, 2.432, 0.397], [8.442, 9.752, 0.092], [3.442, 6.282, 1.302], [5.864, 4.774, 0.012], [1.81, 6.412, 8.179], [9.286, 6.42, 7.387], [0.938, 5.837, 0.901], [0.686, 10.202, 8.07]], "O": [[0.647, 0.57, 3.058], [3.993, 4.684, 4.669], [5.515, 0.367, 6.79], [3.668, 1.496, 2.823], [3.559, 9.965, 8.339], [4.111, 2.122, 10.164], [3.159, 3.995, 6.915], [8.352, 9.515, 7.524], [6.087, 4.187, 6.586], [9.231, 1.623, 8.711], [7.915, 4.024, 8.409], [6.003, 0.689, 1.295], [3.646, 6.782, 6.041], [2.82, 8.128, 4.063], [1.266, 1.7, 6.304], [2.034, 1.952, 8.985], [9.269, 7.895, 1.571], [10.037, 3.764, 9.814], [2.133, 0.417, 0.879], [7.762, 6.803, 3.837], [5.013, 7.09, 3.404], [4.861, 3.789, 2.197], [5.761, 2.491, 8.274], [2.037, 8.614, 10.21], [1.379, 3.025, 1.462], [4.362, 2.591, 5.421], [7.959, 5.43, 1.177], [2.075, 2.918, 3.97], [6.206, 6.45, 5.863], [0.937, 5.112, 5.378], [5.722, 9.813, 3.652], [0.949, 7.793, 5.564], [0.024, 3.564, 7.069], [4.808, 5.76, 8.124], [8.192, 0.484, 3.168], [2.207, 9.748, 5.61], [5.805, 10.05, 9.16], [7.404, 3.434, 3.005]], "Si": [[4.532, 7.496, 1.787], [9.691, 0.899, 4.036], [6.822, 6.219, 0.22], [6.934, 0.382, 4.356], [0.928, 0.091, 6.356], [8.64, 2.96, 9.48], [1.172, 4.176, 0.39], [9.395, 9.807, 8.76], [4.924, 6.902, 6.944], [8.01, 3.105, 4.435]]}}, "notes_on_the_results": {"known_limit": "Over the 6 cells of amorphous Al₄₆B₃₀Si₂₄ oxynitride with 36% N, 8 of the 76 B atoms have only two neighbours. The learned potential's fast quench often leaves such atoms, so boron's coordination here, and the properties that depend on it, needn't be a real glass's."}, "run_times": ["melt and quench on the learned potential PET-MAD-S 1.6 (with VASP's single points, to correct its pressure), 6 runs (97 to 102 atoms): 7,514 to 8,018 s each on 4 vCPUs (AMD EPYC).", "r²SCAN+rVV10 relaxation in VASP, 6 runs (97 to 102 atoms): 140 to 540 s each on 16 vCPUs (AMD EPYC).", "r²SCAN response to a field in VASP, 4 runs (100 to 102 atoms): 583 to 1,070 s each on 16 vCPUs (AMD EPYC, Intel Xeon).", "r²SCAN+rVV10 force constants in VASP, 4 runs (100 to 102 atoms): 347 to 614 s each on 16 vCPUs (AMD EPYC, Intel Xeon).", "r²SCAN+rVV10 elastic constants in VASP, 6 runs (97 to 102 atoms): 541 to 1,035 s each on 16 vCPUs (AMD EPYC, Intel Xeon).", "HSE06 levels in VASP, 4 runs (100 to 102 atoms): 114 to 140 s each on 16 vCPUs (AMD EPYC).", "r²SCAN optical spectrum in VASP, 4 runs (100 to 102 atoms): 359 to 629 s each on 16 vCPUs (AMD EPYC)."]}